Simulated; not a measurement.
{"formula": "TlCdAsBr6", "space_group": "P312", "property": "electric field gradients and quadrupole couplings", "method": {"name": "r²SCAN+rVV10", "program": "dft", "known_error": "In our tests on 74 crystals, 83 quadrupole couplings of various elements lay typically 10% from the measured ones, and within 25% four times in five, though small ones can be far off."}, "notes": ["The gradients are for atoms at rest. Vzz is the tensor's principal value of largest size. A coupling is the size of eQVzz/h, for the isotope's tabulated quadrupole moment Q (Stone, IAEA, INDC(NDS)-0833, 2021).", "Spin–orbit coupling is left out, which can move the gradients at and beside Tl. In our tests it moved some heavy elements' by next to nothing, and Bi's in Bi₂Se₃ by over half.", "We haven't compared a gradient at Tl with measurement, so the known error doesn't cover it.", "The remaining notes are on the crystal's structure and ground state.", "Without spin–orbit coupling, the gap in r²SCAN+rVV10 of a halide of Tl or Pb is typically about 10% too narrow.", "With spin–orbit coupling a gap in r²SCAN+rVV10 is usually too narrow, so it needn't be nearer the real one than the gap without."], "caution": "Some of these results are doubtful; see the notes after them.", "values": {"sites": {"Tl": {"Vzz_1e21_V_per_m2": -3.08, "asymmetry": 0.0}, "Cd": {"Vzz_1e21_V_per_m2": 0.48, "asymmetry": 0.0}, "As": {"Vzz_1e21_V_per_m2": 0.194, "asymmetry": 0.0, "isotope": "75As", "quadrupole_coupling_size_MHz": 1.46, "highest_NQR_line_MHz": 0.728}, "Br": {"Vzz_1e21_V_per_m2": -24.8, "asymmetry": 1.0, "isotope": "79Br", "quadrupole_coupling_size_MHz": 185, "highest_NQR_line_MHz": 107}}}, "structure": {"cell": {"a": 6.989, "c": 7.033}, "sites": [["Tl", "1a", 0, 0, 0], ["Cd", "1d", "1/3", "2/3", 0.5], ["As", "1f", "2/3", "1/3", 0.5], ["Br", "6l", 0.3754, 0.0117, 0.7234]], "relaxed_in": "r²SCAN+rVV10", "starting_structure": "a calculated one from the Alexandria database"}, "ground_state": {"method": "r²SCAN+rVV10", "program": "dft", "energy_above_hull_meV_per_atom": 61, "magnetic_order": "none"}, "notes_on_the_results": {"notes": ["By Löwdin's projections, Br's p orbital along the axis of Vzz holds 1.95 electrons, and the two across it 1.72 each on average. These counts move charge from anions to cations, so they compare only between sites with like neighbours, and to about 0.03 electron. In our tests such counts followed large changes of a gradient, but not always those of about 10%.", "Where the asymmetry is near 1, Vzz's sign and axis say little."]}, "run_times": {"this_property": ["r²SCAN+rVV10 single point with electric field gradients (9 atoms, 150 k-points): 30 s on 4 vCPUs (Intel Xeon).", "r²SCAN+rVV10 single point (9 atoms, 150 k-points): 37 s on 4 vCPUs (Intel Xeon).", "Together these used 4.5 vCPU-minutes."]}}